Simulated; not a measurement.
{"material": "amorphous Al₈₄Si₁₆ oxide", "nominal_atomic_percent": {"Al": 32.56, "O": 61.24, "Si": 6.2}, "how_its_cells_were_made": "The learned potential PET-MAD-S 1.6 cooled 6 melts of about 98 atoms (starting temperature 3100 to 3600 K) at 69 to 79 K/ps, with its pressure corrected to DFT's, to 45% of their starting temperature, and then to 300 K in a few ps. VASP, in r²SCAN+rVV10 without spin, then relaxed each glass's atoms and volume at 0 K. Springs kept the hot anions from pairing. So fast a quench leaves more disorder than a real glass has, and the composition may really crystallise or unmix.", "cell": "Number 2 of 6. One cell's values scatter about the glass's.", "atoms_in_the_cell": {"Al": 32, "O": 60, "Si": 6}, "structure": {"method": "A learned potential's quench, last relaxed in r²SCAN+rVV10 by our DFT code.", "cubic_cell_side_angstrom": 10.135, "positions_angstrom": {"Al": [[3.09, 4.8, 0.27], [1.64, 9.06, 9.03], [0.95, 5.17, 4.47], [6.9, 0.22, 4.26], [5.91, 4.66, 8.96], [5.79, 0.23, 7.33], [9.3, 9.3, 4.32], [2.62, 0.09, 6.11], [10.07, 8.33, 1.45], [6.07, 8.54, 1.78], [5.79, 1.86, 9.49], [4.67, 5.35, 6.03], [8.92, 5.48, 2.4], [9.47, 3.99, 6.95], [8.47, 2.09, 2.72], [4.51, 0.58, 2.08], [8.45, 3.46, 10.06], [9.82, 1.15, 0.48], [2.7, 1.79, 0.44], [8.23, 4.05, 4.55], [4.42, 6.09, 2.73], [0.96, 1.6, 8.25], [6.96, 6.91, 7.36], [3.12, 7.86, 1.02], [2.12, 6.05, 7.49], [6.21, 2.89, 6.41], [6.91, 7.01, 4.32], [3.6, 3.16, 7.75], [1.35, 0.56, 3.0], [7.91, 6.58, 0.23], [7.93, 9.45, 9.53], [0.8, 3.68, 2.05]], "O": [[5.86, 7.19, 2.88], [4.01, 6.19, 4.55], [9.67, 4.72, 5.34], [0.57, 2.58, 6.66], [5.17, 2.03, 7.75], [9.55, 1.94, 9.06], [10.04, 8.9, 5.78], [4.12, 9.74, 7.09], [2.42, 2.47, 8.86], [3.4, 8.48, 9.21], [1.45, 8.25, 0.56], [3.13, 4.61, 6.8], [2.87, 7.37, 2.83], [1.88, 5.63, 9.43], [7.88, 4.99, 1.02], [6.74, 3.27, 9.55], [1.35, 0.6, 9.95], [7.01, 2.87, 3.57], [0.37, 1.78, 2.1], [3.04, 1.97, 6.26], [4.64, 1.82, 3.34], [1.57, 0.07, 7.55], [8.57, 0.77, 3.91], [8.85, 4.4, 8.58], [0.37, 9.2, 3.0], [8.24, 1.99, 1.02], [4.95, 4.43, 2.62], [7.82, 5.62, 3.84], [3.9, 6.22, 0.98], [0.06, 4.11, 0.42], [6.21, 10.09, 2.65], [2.43, 3.45, 1.26], [3.78, 6.9, 7.22], [6.16, 6.51, 5.83], [9.01, 9.14, 8.23], [1.75, 3.58, 4.32], [2.73, 0.71, 2.0], [9.25, 3.64, 3.04], [4.52, 1.48, 0.46], [9.54, 6.64, 9.67], [0.62, 5.11, 7.59], [0.64, 5.41, 2.73], [1.09, 7.71, 7.82], [6.68, 0.44, 8.93], [7.04, 8.21, 0.35], [8.83, 7.2, 1.94], [2.97, 8.87, 5.0], [9.15, 9.67, 0.67], [6.38, 0.91, 5.81], [6.73, 6.19, 8.98], [5.74, 4.46, 7.25], [8.62, 6.99, 6.89], [5.95, 8.42, 7.73], [7.91, 3.29, 6.15], [4.27, 4.14, 9.29], [1.49, 0.97, 4.72], [4.43, 9.0, 1.39], [1.64, 6.56, 5.25], [7.6, 8.66, 4.46], [5.21, 3.69, 5.11]], "Si": [[4.29, 8.29, 7.86], [5.37, 3.21, 3.55], [9.73, 8.14, 7.16], [2.82, 7.38, 4.46], [0.17, 5.25, 9.23], [1.7, 2.45, 5.46]]}}, "density": {"method": "The volume that VASP's r²SCAN+rVV10 gave after the learned potential's quench.", "known_error": "It was 4% from the measured density (root mean square) in 45 oxide glasses and dense films.", "g_per_cm3": 3.18}, "thermal_conductivity": {"method": "Calculated by the harmonic theory of Allen and Feldman, in r²SCAN+rVV10 without spin, by our plane-wave PAW DFT code. That relaxed the cell's atoms again at its volume, to 0.003 eV/Å, and found its force constants by perturbation theory, at 500 eV and Γ. They were interpolated to 4×4×4 wavevectors, with the long-ranged forces of the Born charges. A mode's diffusivity sums its couplings to the others by the heat flux, and we gave that sum's delta function a Gaussian's standard deviation of 1.6 meV, which is four spacings of the lower half of the modes. The modes have Bose–Einstein statistics, and the structure is frozen at every temperature. Anharmonicity, the long free paths of sound waves, any electrons' heat and a film's interfaces are left out.", "known_error": "It usually reads low, and it failed its check on films. For about 55 bulk oxide glasses at room temperature, it gave a median 0.8 of the measured value, and 0.65 to 1.1 for eight in ten. About a quarter of those were measured as diffusivities, which we multiplied by our own heat capacities. For 19 oxide and nitride films the median was 0.8 too, but that range was 0.5 to 1.6, and it predicted the changes between one laboratory's films no better than assuming none. In–Zn and In–Ga–Zn oxides read 0.45 to 0.75, and no oxide of Hf or Zr could be checked. Other temperatures are nearly unchecked, and the cold values can be much lower still, as Si₃N₄'s was at 100 K.", "cautions": ["Some of these results are doubtful; see the notes after them."], "at_300_k_w_per_m_k": 1.44, "along_x_y_and_z_at_300_k_w_per_m_k": [1.36, 1.46, 1.49], "by_temperature_w_per_m_k": {"100 K": 0.534, "150 K": 0.857, "200 K": 1.11, "250 K": 1.3, "300 K": 1.44, "400 K": 1.62, "500 K": 1.72, "600 K": 1.79}, "notes_on_the_results": {"cautions": ["In this cell, halving or doubling the Gaussian changes the value at 100 K by 11%."]}}, "dielectric_response": {"method": "Perturbation theory in r²SCAN+rVV10 by our DFT code, on a shifted 2×2×2 mesh, with the ions' part from the harmonic modes at Γ. One soft mode can dominate that part in a cell.", "known_error": "These weren't themselves checked against measurements. In 356 oxide cells both constants were a median 2% above those of a method in VASP, whose static constant erred by about 25% against measured oxides. That one was 1.6 to 1.8 times too high for five of nine films with much La or Zr, and only 0.4 to 0.6 of the four highest measured constants, those of Nb₂O₅, SrTa₂O₆, LaLuO₃ and a bismuth borate.", "electronic_dielectric_constant": 2.79, "static_dielectric_constant": 8.19, "mean_born_charges_e": {"Al": 2.81, "O": -1.82, "Si": 3.19}}, "run_times": ["r²SCAN+rVV10 relaxation, perturbation theory with a field and Allen–Feldman sums in our DFT code (98 atoms): 342 s on 16 vCPUs (AMD EPYC)."]}